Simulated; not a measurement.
{"formula": "K3TcO3", "space_group": "Cmcm", "property": "altermagnetism and spin splitting", "method": {"name": "r²SCAN", "program": "dft", "known_error": "Its classing of a given order agreed with a second analysis for all 137 antiferromagnets in our tests, so it is as sure as the calculated order and structure."}, "notes": ["The remaining notes are on the crystal's structure and ground state.", "r²SCAN can choose the wrong magnetic order, or give one to a crystal that really has none."], "caution": "The crystal's structure or ground state is in some doubt; see the notes after the results.", "structure": {"cell": {"a": 9.07, "b": 11.252, "c": 5.582}, "sites": [["K", "4c", 0, 0.1062, 0.25], ["K", "8g", 0.2033, 0.3882, 0.25], ["Tc", "4c", 0, 0.7027, 0.25], ["O", "4c", 0, 0.8662, 0.25], ["O", "8g", 0.1784, 0.6263, 0.25]], "relaxed_in": "r²SCAN", "starting_structure": "a calculated one from the Alexandria database"}, "values": {"is_altermagnet": false, "largest_spin_moment_within_a_sphere_μB": 0.9}, "ground_state": {"method": "r²SCAN", "program": "dft", "energy_above_hull_meV_per_atom": 0, "magnetic_order": "antiferromagnetic"}, "notes_on_the_results": {"notes": ["In the calculated order, spins are opposed in all of the Tc–Tc pairs at 5.35 Å and in all at 5.43 Å. The real crystal's pattern can be another.", "It isn't an altermagnet, since an inversion takes one spin's atoms to the other's, which makes the two spins' bands the same at every k-point. None of the orders that were searched is one.", "The remaining notes are on the crystal's structure and ground state.", "The crystal's relaxation began in space group P2_1/m with 14 atoms in the primitive cell, and ended within 0.03 Å of the higher symmetry of space group Cmcm.", "Learned potentials relaxed some other structures of this formula and put them higher, and DFT didn't calculate them, so one may still be lower.", "Without a U, the gap in r²SCAN of a compound with moments on an open d shell can be several times too narrow."]}}